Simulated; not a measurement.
{"formula": "La2NiRu", "space_group": "Amm2", "property": "plasma frequency and Fermi velocity", "method": {"name": "r²SCAN", "program": "The DFT code and BoltzTraP2 26.3.1", "known_error": "In our tests on 28 metals, its plasma frequencies missed the measured ones by 13% in the median and were mostly too high, most of all in the magnets Fe and FeSn, at 1.7 and 2.6 times the measured."}, "notes": ["BoltzTraP2 interpolated the bands from 2508 irreducible k-points. The sums over the Fermi surface are at 300 K, without spin–orbit coupling. The plasma frequency is Drude's, unscreened. All electrons are taken to have one mean free path λ, which isn't calculated. Correlations that make electrons heavier are left out."], "values": {"plasma_frequency_eV": 2.41, "rms_fermi_velocity_1e5_m_per_s": 3.59, "resistivity_times_mean_free_path_1e-16_ohm_m2": 33.1, "lowest_plasma_frequency_eV": 1.72, "highest_plasma_frequency_eV": 3.01, "resistivity_times_mean_free_path_along_best_axis_1e-16_ohm_m2": 22.1, "resistivity_times_mean_free_path_along_worst_axis_1e-16_ohm_m2": 60.0}, "structure": {"cell": {"a": 4.026, "b": 3.986, "c": 11.518}, "sites": [["La", "2a", 0, 0, 0], ["La", "2b", 0.5, 0, 0.2756], ["Ni", "2a", 0, 0, 0.7061], ["Ru", "2b", 0.5, 0, 0.5645]], "relaxed_in": "r²SCAN", "starting_structure": "a calculated one from the Open Quantum Materials Database"}, "ground_state": {"method": "r²SCAN", "program": "dft", "energy_above_hull_meV_per_atom": 62, "magnetic_order": "none"}, "notes_on_the_results": {"notes": ["The plasma frequency is 3.01 eV along a, 2.34 along b and 1.72 along c, with a root mean square of 2.41. On their own k-mesh, these sums have 0.40 states per eV and atom at the Fermi level.", "The resistivity times λ is 22.1 × 10⁻¹⁶ Ω m² along a, 35.0 along b and 60.0 along c, with a harmonic mean of 33.1.", "The remaining notes are on the crystal's structure and ground state.", "Another structure of this formula, one from Alexandria in space group P2_1/m, lies 18 meV per atom below the crystal."]}, "run_times": {"this_property": ["r²SCAN single point with band energies, 5 runs (4 atoms, 480 k-points): from 21 s (bands at 149 k-points) to 29 s (bands at 320 k-points) on 4 vCPUs (AMD EPYC), summing to 2.1 min.", "r²SCAN single point with band energies, 3 runs (4 atoms, 480 k-points): from 14 s (bands at 909 k-points) to 18 s (bands at 1,254 k-points) on 16 vCPUs (AMD EPYC), summing to 49 s.", "BoltzTraP2, band interpolation and Boltzmann transport, 4 runs (4 atoms, 4 bands): from 3 s (149 irreducible k-points) to 41 s (2,508 irreducible k-points) on 4 vCPUs (AMD EPYC), summing to 56 s.", "Together these used 25 vCPU-minutes."]}}